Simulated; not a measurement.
{"formula": "BaPbSi2O6", "space_group": "Cmcm", "property": "band gap", "method": {"name": "HSE06, without phonons or spin–orbit coupling, but for the values that name the coupling", "program": "dft", "known_error": "In our tests on 56 compounds of Tl, Pb or Bi, HSE06 without spin–orbit coupling missed the measured gap by 0.5 eV on average, and was usually too wide."}, "notes": ["HSE06's band edges were sought on its k-mesh, at points where the ground state's bands lie at or near their edges, and where its own levels pointed to a narrower gap. So a place that symmetry doesn't fix is usually taken from those bands, and is only rough.", "The change that spin–orbit coupling makes to the gap is from HSE06 made self-consistent with it.", "In our tests on 16 gaps under 4 eV, HSE06 with the coupling was 0.2 eV narrower than measured on average, and it can be 1 eV narrower in an ionic crystal.", "Coordinates of k are in the reciprocal axes of the conventional cell."], "structure": {"cell": {"a": 5.527, "b": 15.481, "c": 7.326}, "sites": [["Ba", "4c", 0, 0.281, 0.25], ["Pb", "4c", 0, 0.5743, 0.25], ["Si", "8f", 0, 0.1043, 0.5298], ["O", "4a", 0, 0, 0], ["O", "4c", 0, 0.876, 0.25], ["O", "16h", 0.2422, 0.1476, 0.0504]], "relaxed_in": "r²SCAN", "starting_structure": "a measured one from the Crystallography Open Database"}, "values": {"band_gap_eV": 5.14, "gap_type": "indirect", "valence_top_at": "zone-boundary point k = (0.5, 0.5, 0)", "conduction_bottom_at": "near k = (0, 1, 0.24)", "least_direct_gap_eV": 5.61, "least_direct_gap_at": "near k = (0, 1, 0.33)", "band_gap_with_spin_orbit_eV": 4.95, "least_direct_gap_with_spin_orbit_eV": 5.24}, "ground_state": {"method": "r²SCAN", "program": "dft", "energy_above_hull_meV_per_atom": 0, "band_gap_eV": 4.41, "band_gap_with_spin_orbit_eV": 4.21, "magnetic_order": "none"}, "run_times": {"this_property": ["HSE06 single point with band energies, 2 runs (20 atoms): 21 s (3×3×3 k-mesh, bands at 3 k-points) and 37 s (36 k-points, bands at 6 k-points) on 16 vCPUs (AMD EPYC).", "HSE06+SOC single point with band energies (20 atoms, 3×3×3 k-mesh, bands at 3 k-points): 1.8 min on 32 vCPUs (AMD EPYC).", "Together these used 73 vCPU-minutes."]}}